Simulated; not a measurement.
{"formula": "Y6Cu2Au", "space_group": "Immm", "property": "plasma frequency and Fermi velocity", "method": {"name": "r²SCAN", "program": "The DFT code and BoltzTraP2 26.3.1", "known_error": "In our tests on 28 metals, its plasma frequencies missed the measured ones by 13% in the median and were mostly too high, most of all in the magnets Fe and FeSn, at 1.7 and 2.6 times the measured."}, "notes": ["BoltzTraP2 interpolated the bands from 591 irreducible k-points. The sums over the Fermi surface are at 300 K, without spin–orbit coupling. The plasma frequency is Drude's, unscreened. All electrons are taken to have one mean free path λ, which isn't calculated. Correlations that make electrons heavier are left out."], "values": {"plasma_frequency_eV": 1.85, "rms_fermi_velocity_1e5_m_per_s": 2.06, "resistivity_times_mean_free_path_1e-16_ohm_m2": 32.2, "lowest_plasma_frequency_eV": 1.56, "highest_plasma_frequency_eV": 2.24, "resistivity_times_mean_free_path_along_best_axis_1e-16_ohm_m2": 21.7, "resistivity_times_mean_free_path_along_worst_axis_1e-16_ohm_m2": 44.3}, "structure": {"cell": {"a": 9.529, "b": 9.752, "c": 9.844}, "sites": [["Y", "8l", 0, 0.3125, 0.2452], ["Y", "8m", 0.1984, 0, 0.1724], ["Y", "8n", 0.2756, 0.322, 0], ["Cu", "4g", 0, 0.144, 0], ["Cu", "4i", 0, 0, 0.3799], ["Au", "2b", 0, 0.5, 0.5], ["Au", "2d", 0.5, 0, 0.5]], "relaxed_in": "r²SCAN", "starting_structure": "a calculated one from the Alexandria database"}, "ground_state": {"method": "r²SCAN", "program": "dft", "energy_above_hull_meV_per_atom": 45, "magnetic_order": "none"}, "notes_on_the_results": {"notes": ["The plasma frequency is 2.24 eV along a, 1.66 along c and 1.56 along b, with a root mean square of 1.85. On their own k-mesh, these sums have 0.79 states per eV and atom at the Fermi level.", "The resistivity times λ is 21.7 × 10⁻¹⁶ Ω m² along a, 40.8 along c and 44.3 along b, with a harmonic mean of 32.2."]}, "run_times": {"this_property": ["r²SCAN single point with band energies, 7 runs (18 atoms, 96 k-points): from 11 s (bands at 38 k-points) to 90 s (bands at 320 k-points) on 16 vCPUs, summing to 4.8 min.", "BoltzTraP2, band interpolation and Boltzmann transport, 4 runs (18 atoms, 13 bands): from 6 s (38 irreducible k-points) to 7 s (216 irreducible k-points) on 4 vCPUs, summing to 25 s.", "Together these used 79 vCPU-minutes."]}}